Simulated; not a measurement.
{"formula": "Ti3AuN", "space_group": "Cmcm", "property": "optical response and colour of a metal", "method": {"name": "r²SCAN", "program": "dft", "known_error": "In our tests on 21 metals, its reflectance near 633 nm missed the measured one by 4 percentage points in the median, but by 19 to 28 in copper, TiN and AuAl₂, and in an earlier test by 38 in VN."}, "notes": ["The spectrum is that of independent particles, without local fields or spin–orbit coupling. The free electrons' damping isn't calculated, but taken as 0.1 eV. The transitions between bands are smeared by 0.1 eV, and their lifetimes, which would smooth peaks and dips, are left out.", "A reflectance is a flat surface's at normal incidence, and the colour is that of its mirror reflection in daylight. They and ε are means over polarisations. The film is free-standing and has that mean ε, and the sunlight is AM1.5G. The sphere is far smaller than the wavelength, and a value for a range is a mean over photon energy.", "r²SCAN puts the filled d bands of Au too high, so any transitions from them begin too low, in a true metal by some tenths of an eV.", "The lowest plasmon is taken as the first energy at which ε₁ rises through zero with an ε₂ under 2, or under 5 if that zero is sharp. The strongest peak of energy loss can lie far higher. Over 8 eV ε₁ often grazes zero, so the plasmon can be many eV wide, and another zero could have counted. Its energy hasn't been tested against measurement."], "values": {"unscreened_plasma_energy_of_free_electrons_eV": 3.06, "least_unscreened_plasma_energy_over_polarisations_eV": 2.09, "polarisation_of_plasmon_and_onset": "along a", "lowest_plasmon_eV": 14.18, "interband_onset_eV": null, "reflectance_percent": {"450 nm": 49, "550 nm": 54, "633 nm": 57, "650 nm": 57}, "permittivity_at_633_nm": {"ε1": -1.0, "ε2": 24}, "interband_ε2": {"0.5 eV": 48, "0.75 eV": 42, "1 eV": 37, "1.25 eV": 26, "1.5 eV": 29, "2 eV": 23, "3 eV": 13, "5 eV": 7.8}, "plasmonic_quality_−ε1/ε2_at_633_nm": 0.04, "colour_CIELAB": {"L*": 79, "a*": 1, "b*": 5, "C*": 5}, "sunlight_absorbed_by_an_opaque_piece_percent": 44, "daylight_through_a_10_nm_film_percent": 23, "width_of_hyperbolic_range_eV": 0.0, "absorption_of_a_small_sphere_in_water_um2_per_um3": {"400 to 700 nm": 16, "700 to 1350 nm": 4.6}, "mean_interband_ε2_from_800_to_2500_nm": 35}, "structure": {"cell": {"a": 3.084, "b": 10.938, "c": 8.362}, "sites": [["Ti", "4c", 0, 0.0377, 0.25], ["Ti", "8f", 0, 0.3785, 0.0444], ["Au", "4c", 0, 0.7476, 0.25], ["N", "4a", 0, 0, 0]], "relaxed_in": "r²SCAN", "starting_structure": "a calculated one from the Alexandria database"}, "ground_state": {"method": "r²SCAN", "program": "dft", "energy_above_hull_meV_per_atom": 39, "magnetic_order": "none"}, "notes_on_the_results": {"notes": ["The free electrons' plasma energy is 3.06 eV (3.6 along a, 2.1 along b and 3.3 along c). The plasmon is given for light polarised along a, where the crystal conducts best. That polarisation's ε₁ first rises through zero at 1.23 eV, but with an ε₂ of 29 that is too damped to count as a plasmon. The lowest zero that is sharp, or has little loss, is the plasmon at 14.18 eV.", "For light polarised along a, the ε₂ of the transitions between bands is already over 1 at 0.3 eV, the lowest energy that is looked at, so no onset is given. A clear window, in which it stays under 1 just above the plasmon, is looked for only where the plasmon lies under 5 eV.", "At 633 nm, by axis, ε is 0.44 + 21i along a, −0.92 + 28i along b and −2.5 + 23i along c. Depending on the polarisation, it reflects 54% along a, 60% along b and 58% along c, a contrast of 5 points by the unrounded values.", "The absorption of a small sphere of it in water has no strong, clear peak between 0.5 and 5 eV, but rises to 51 μm² per μm³ by 5 eV. The sphere's plasmon needs ε₁ near −3.5 and a small ε₂.", "From 2.83 eV to 3.90 eV, ε₁ is negative for one polarisation and positive for another, and that is the widest of several such stretches. But to count as hyperbolic it has to be larger in size than ε₂ in both, and no such range is 0.05 eV wide. Within that stretch it comes nearest at 3.58 eV, where ε is −2.8 + 13i along a, 0.83 + 10i along b and 2.2 + 10i along c.", "The remaining notes are on the crystal's structure and ground state.", "The crystal lies 39 meV per atom above another structure of this formula, one from Alexandria in space group Pm-3m."]}, "run_times": {"this_property": ["r²SCAN single point with independent-particle optics (10 atoms, 432 k-points, 216-point k-mesh for the optics, 136 bands, k·p interpolation between the k-points): 78 s on 4 vCPUs (AMD EPYC)."]}}